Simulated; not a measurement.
{"formula": "AmS2O9", "space_group": "P-1", "property": "electric field gradients and quadrupole couplings", "method": {"name": "r²SCAN", "program": "dft", "known_error": "In our tests on 74 crystals, none a known magnet or with a U, 83 quadrupole couplings lay typically 10% from the measured ones, but small ones can be far off, and in four salts with nearly degenerate d orbitals Fe's Mössbauer splittings were mostly 1.6 to 3 times too large."}, "notes": ["The gradients are for atoms at rest. Vzz is the tensor's principal value of largest size. A coupling is the size of eQVzz/h, for the isotope's tabulated quadrupole moment Q (Stone, IAEA, INDC(NDS)-0833, 2021). A site's number counts its element's sites in the structure's order.", "Spin–orbit coupling is left out, which can move the gradients at and beside Am. In our tests it moved some heavy elements' by next to nothing, and Bi's in Bi₂Se₃ by over half.", "The gradients are those of the magnetic state, whose order, uneven filling of the orbitals or slight distortion can give a site a gradient or an asymmetry that the structure's symmetry forbids. Where it makes a site's atoms differ, the largest is given. An NQR line leaves out the hyperfine field of that order, which would split it.", "The remaining notes are on the crystal's structure and ground state.", "Nearly all the compounds of Am from which the hull is built are copies of like elements' compounds, so a missing competing phase is likelier than usual.", "A partly filled 5f shell has several states in r²SCAN, and a calculation can end in one that is up to 0.1 eV per atom above the lowest, with another gap and another ranking of the magnetic orders. In our tests against measurement, r²SCAN bound trivalent americium too weakly, by about 0.8 eV for each Am atom, and tetravalent by 0.4. So it can make americium divalent where it really isn't.", "r²SCAN puts the filled 5f levels of americium too high and the empty ones too low, so the real gap may be much wider than r²SCAN's, as it was by 1.5 to 2 eV in our tests of three dioxides.", "r²SCAN can choose the wrong magnetic order, or give one to a crystal that really has none."], "caution": "The crystal's structure or ground state is in some doubt; see the notes after the results.", "structure": {"cell": {"a": 6.4, "b": 6.807, "c": 8.044, "alpha": 88.04, "beta": 79.29, "gamma": 76.3}, "sites": [["Am", "2i", 0.2049, 0.2094, 0.2546], ["S", "2i", 0.0179, 0.7543, 0.1468], ["S", "2i", 0.4005, 0.2538, 0.6489], ["O", "2i", 0.0327, 0.7877, 0.6065], ["O", "2i", 0.0232, 0.2912, 0.0169], ["O", "2i", 0.0977, 0.5736, 0.2391], ["O", "2i", 0.1469, 0.903, 0.139], ["O", "2i", 0.212, 0.1305, 0.7422], ["O", "2i", 0.3328, 0.3197, 0.4886], ["O", "2i", 0.3964, 0.4122, 0.7609], ["O", "2i", 0.4071, 0.9132, 0.3766], ["O", "2i", 0.4428, 0.2046, 0.1161]], "relaxed_in": "r²SCAN", "starting_structure": "a guess, made by putting other elements into another crystal's structure, with its cell estimated from like compounds, by learned potentials and a fit to DFT's volumes"}, "values": {"sites": {"Am": {"Vzz_1e21_V_per_m2": null}, "S1": {"Vzz_1e21_V_per_m2": 6.21, "asymmetry": 0.12, "isotope": "33S", "quadrupole_coupling_size_MHz": 10.4, "highest_NQR_line_MHz": 5.22}, "S2": {"Vzz_1e21_V_per_m2": 8.35, "asymmetry": 0.47, "isotope": "33S", "quadrupole_coupling_size_MHz": 14.0, "highest_NQR_line_MHz": 7.26}, "O1": {"Vzz_1e21_V_per_m2": 2.39, "asymmetry": 0.18, "Vzz_axis": "towards a neighbouring Am", "isotope": "17O", "quadrupole_coupling_size_MHz": 1.48, "highest_NQR_line_MHz": 0.441}, "O2": {"Vzz_1e21_V_per_m2": 13.8, "asymmetry": 0.14, "Vzz_axis": "towards a neighbouring S", "isotope": "17O", "quadrupole_coupling_size_MHz": 8.56, "highest_NQR_line_MHz": 2.56}, "O3": {"Vzz_1e21_V_per_m2": 13.7, "asymmetry": 0.04, "Vzz_axis": "towards a neighbouring S", "isotope": "17O", "quadrupole_coupling_size_MHz": 8.46, "highest_NQR_line_MHz": 2.54}, "O4": {"Vzz_1e21_V_per_m2": 13.8, "asymmetry": 0.18, "Vzz_axis": "towards a neighbouring S", "isotope": "17O", "quadrupole_coupling_size_MHz": 8.54, "highest_NQR_line_MHz": 2.54}, "O5": {"Vzz_1e21_V_per_m2": 17.1, "asymmetry": 0.75, "Vzz_axis": "at 27° to its shortest bond (to S)", "isotope": "17O", "quadrupole_coupling_size_MHz": 10.6, "highest_NQR_line_MHz": 2.91}, "O6": {"Vzz_1e21_V_per_m2": 13.6, "asymmetry": 0.15, "Vzz_axis": "towards a neighbouring S", "isotope": "17O", "quadrupole_coupling_size_MHz": 8.44, "highest_NQR_line_MHz": 2.52}, "O7": {"Vzz_1e21_V_per_m2": 11.9, "asymmetry": 0.23, "Vzz_axis": "towards a neighbouring S", "isotope": "17O", "quadrupole_coupling_size_MHz": 7.38, "highest_NQR_line_MHz": 2.19}, "O8": {"Vzz_1e21_V_per_m2": 13.8, "asymmetry": 0.2, "Vzz_axis": "towards a neighbouring S", "isotope": "17O", "quadrupole_coupling_size_MHz": 8.55, "highest_NQR_line_MHz": 2.55}, "O9": {"Vzz_1e21_V_per_m2": 2.39, "asymmetry": 0.12, "Vzz_axis": "towards a neighbouring Am", "isotope": "17O", "quadrupole_coupling_size_MHz": 1.48, "highest_NQR_line_MHz": 0.442}}}, "ground_state": {"method": "r²SCAN", "program": "dft", "energy_above_hull_meV_per_atom": 71, "magnetic_order": "ferromagnetic", "kind_of_order_is_decided_in_this_method": false}, "notes_on_the_results": {"notes": ["In 10²¹ V/m², Vzz comes out as +165 (asymmetry 0.09) at Am. That isn't given as a value, since the f shell may be partly filled, and this calculation can't be relied on for which of its orbitals are filled.", "By Löwdin's projections, O2's p orbital along the axis of Vzz holds 1.44 electrons, and the two across it 1.75 each on average; O5's p orbital along the axis of Vzz holds 1.36 electrons, and the two across it 1.77 each on average; O8's p orbital along the axis of Vzz holds 1.43 electrons, and the two across it 1.76 each on average. These counts move charge from anions to cations, so they compare only between sites with like neighbours, and to about 0.03 electron. In our tests such counts followed large changes of a gradient, but not always those of about 10%.", "The remaining notes are on the crystal's structure and ground state.", "The ground state's moments on americium are the spins alone, without the orbital moments that spin–orbit coupling brings. The real moments on americium, and their order, may be quite different, or they may vanish.", "The magnetic order is undecided, since the lowest states are too close to rank with confidence."]}, "run_times": {"this_property": ["r²SCAN single point with electric field gradients (24 atoms, 144 k-points, spin-polarised): 1.8 min on 16 vCPUs (Intel Xeon).", "r²SCAN single point (24 atoms, 144 k-points, spin-polarised): 89 s on 16 vCPUs (Intel Xeon).", "Together these used 52 vCPU-minutes."]}}